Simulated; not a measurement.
{"formula": "EuOs2P2", "space_group": "I4/mmm", "property": "phonon spectrum", "method": {"name": "harmonic phonons by finite displacements in r²SCAN", "program": "The DFT code for the forces and phonopy 4.13 for the interpolation, with our own scripts for the force constants and sums", "known_error": "In our tests on crystals that r²SCAN makes magnetic metals, the highest optical frequency at Γ, without any longitudinal shift, was typically 4% from the measured one and at worst 19% (12 crystals), but it gave a stable ferromagnet (hcp Co) a large imaginary mode in two programs."}, "notes": ["The force constants are from frozen waves at 10 distinct wavevectors, on a superlattice that is at least 11 Å across.", "The electrons are smeared by 0.15 eV, which weakens any anomaly that comes from the Fermi surface.", "The sums over the modes are given whether or not the crystal survives to each temperature, and leave out anharmonicity, thermal expansion, the electrons' part and the spins' part.", "The k-points can move a metal's low modes far: in our tests a denser mesh raised one by half in one metal, and made a large imaginary one real in another.", "An instability that the Fermi surface causes between the calculated wavevectors could be missed, as could a weak one to a uniform strain.", "The Debye temperature is that of a Debye spectrum with the same mean frequency, and can lie far from the usual one, which rests on the sound waves.", "The dispersion's lines are in the reciprocal axes of the conventional cell, and run from Γ up to the wave that doubles the primitive cell. A point with * is interpolated, which is least sure for the lowest branches, and can make a real mode imaginary.", "Wavevectors q are in the reciprocal axes of the conventional cell.", "The values leave out spin–orbit coupling.", "The remaining notes are on the crystal's structure and ground state.", "A real form can lie above another if it is made at high pressure or temperature. DFT can also misrank two forms, as r²SCAN puts rutile above anatase, and hcp Co above bcc.", "r²SCAN puts Eu's filled 4f levels too high, which narrows the gap of a compound of divalent Eu or closes it, and its volume can be 5% too small.", "r²SCAN can choose the wrong magnetic order in a metal."], "caution": "The crystal's structure or ground state is in some doubt; see the notes after the results.", "values": {"has_imaginary_modes": false, "highest_frequency_cm-1": 417, "optical_frequencies_at_gamma_cm-1": [75, 75, 114, 120, 166, 166, 326, 342, 342, 366, 366, 410], "frequencies_at_zone_boundary_cm-1": {"q = (1/2, 1/2, 0)": [32, 54, 82, 94, 97, 137, 137, 179, 180, 317, 352, 354, 359, 409, 417], "q = (0, 0, 1)": [37, 37, 56, 66, 66, 105, 126, 163, 163, 324, 324, 369, 369, 374, 383], "q = (1/2, 0, 1/2)": [55, 66, 76, 93, 102, 130, 131, 174, 174, 319, 350, 353, 357, 390, 394]}, "dispersion_cm-1": {"(ζ, 0, 0)": {"ζ = 0": [0, 0, 0, 75, 75, 114, 120, 166, 166, 326, 342, 342, 366, 366, 410], "ζ = 1/4*": [42, 55, 74, 89, 90, 108, 125, 156, 180, 323, 348, 349, 360, 375, 402], "ζ = 1/2": [58, 66, 73, 98, 100, 130, 131, 174, 175, 320, 351, 353, 356, 390, 394], "ζ = 3/4*": [42, 66, 80, 83, 84, 101, 128, 154, 178, 324, 332, 360, 363, 382, 383], "ζ = 1": [37, 37, 56, 66, 66, 105, 126, 163, 163, 324, 324, 369, 369, 374, 383]}, "(ζ, ζ, 0)": {"ζ = 0": [0, 0, 0, 75, 75, 114, 120, 166, 166, 326, 342, 342, 366, 366, 410], "ζ = 1/8*": [29, 41, 64, 71, 92, 110, 116, 168, 168, 323, 344, 348, 365, 367, 406], "ζ = 1/4": [47, 56, 74, 81, 102, 116, 140, 166, 173, 320, 348, 350, 361, 379, 407], "ζ = 3/8*": [38, 53, 83, 90, 98, 129, 149, 170, 177, 318, 352, 354, 355, 404, 411], "ζ = 1/2": [32, 54, 82, 94, 97, 137, 137, 179, 180, 317, 352, 354, 359, 409, 417]}, "(0, 0, ζ)": {"ζ = 0": [0, 0, 0, 75, 75, 114, 120, 166, 166, 326, 342, 342, 366, 366, 410], "ζ = 1/4*": [14, 14, 19, 74, 74, 113, 121, 165, 165, 331, 340, 340, 366, 366, 409], "ζ = 1/2": [26, 26, 37, 71, 71, 110, 122, 164, 164, 333, 333, 344, 368, 368, 405], "ζ = 3/4*": [34, 34, 50, 67, 67, 107, 124, 163, 163, 327, 327, 360, 369, 369, 395], "ζ = 1": [37, 37, 56, 66, 66, 105, 126, 163, 163, 324, 324, 369, 369, 374, 383]}}, "density_of_states": {"bin_width_cm-1": 25, "percent_of_modes": [0, 7, 10, 14, 8, 7, 9, 5, 0, 0, 0, 0, 6, 8, 15, 8, 4]}, "mean_frequency_cm-1": 208, "mean_frequency_by_element_cm-1": {"Eu": 83, "Os": 139, "P": 339}, "debye_temperature_of_the_mean_frequency_K": 399, "widest_gap_cm-1": 133, "branch_groups": [{"branches": 9, "range_cm-1": [0, 183], "kinetic_energy_percent": {"Os": 60, "Eu": 33}}, {"branches": 6, "range_cm-1": [316, 417], "kinetic_energy_percent": {"P": 91}}], "zero_point_energy_meV_per_atom": 38.7, "vibrational_free_energy_meV_per_atom": {"50 K": 38, "100 K": 33, "200 K": 14, "298 K": -15, "600 K": -144, "1000 K": -375}, "vibrational_entropy_J_per_K_mol_atoms": {"50 K": 4.8, "100 K": 12.2, "200 K": 23.9, "298 K": 32.4, "600 K": 48.9, "1000 K": 61.4}, "isochoric_heat_capacity_J_per_K_mol_atoms": {"50 K": 7.7, "100 K": 13.7, "200 K": 20.0, "298 K": 22.4, "600 K": 24.2, "1000 K": 24.7}, "isochoric_specific_heat_at_298_K_J_per_g_K": 0.188, "mean_on_site_force_constant_N_per_m": {"Eu": 66, "Os": 291, "P": 221}, "rms_displacement_along_one_axis_at_298_K_Å": {"Eu": 0.097, "Os": 0.079, "P": 0.081}, "rms_displacement_along_one_axis_at_0_K_Å": {"Eu": 0.038, "Os": 0.03, "P": 0.045}, "rms_displacement_by_axis_at_298_K_Å": {"Eu": {"c": 0.082, "perpendicular to c": 0.104}, "Os": {"c": 0.112, "perpendicular to c": 0.054}, "P": {"c": 0.091, "perpendicular to c": 0.075}}}, "structure": {"cell": {"a": 4.055, "c": 10.739}, "sites": [["Eu", "2a", 0, 0, 0], ["Os", "4d", 0, 0.5, 0.25], ["P", "4e", 0, 0, 0.3562]], "relaxed_in": "r²SCAN", "starting_structure": "a calculated one from the Materials Project"}, "ground_state": {"method": "r²SCAN", "program": "dft", "energy_above_hull_meV_per_atom": 8, "magnetic_order": "ferromagnetic"}, "notes_on_the_results": {"notes": ["The zone's boundary is listed only where a wave doubles the cell. The softest mode there has 68% of its kinetic energy on Os and 28% on Eu.", "The forces are those of its calculated ferromagnetic order at 0 K.", "The remaining notes are on the crystal's structure and ground state.", "The crystal lies 8 meV per atom above another structure of this formula, one from our own calculations in space group Fddd."]}, "run_times": {"this_property": ["r²SCAN single point (5 atoms, 1,152 k-points, spin-polarised): 37 s on 4 vCPUs (Intel Xeon).", "r²SCAN single point, 35 runs (spin-polarised): from 41 s (5 atoms, 1,152 k-points) to 7.5 min (20 atoms, 288 k-points) on 16 vCPUs (Intel Xeon), summing to 1.7 h.", "phonopy, phonon spectrum and thermal properties from given force constants (5 atoms): 2 s on 4 vCPUs (AMD EPYC).", "phonopy, phonon density of states from given force constants (5 atoms): 1 s on 4 vCPUs (AMD EPYC).", "phonopy, phonon dispersion from given force constants (5 atoms): 1 s on 4 vCPUs (AMD EPYC).", "Together these used 28 vCPU-hours."]}}